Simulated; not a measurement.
{"subject": "Diffusion of Sn along the coincidence interface of Mo(110) with Ta-terminated WC-type TaN(0001)", "series": ["Solutes and the host's own atoms diffusing along the coincidence interface of Mo(110) with Ta-terminated WC-type TaN(0001), in which the moving element changes", "Diffusion of Sn along interfaces of Mo (bcc), in which the liner or cap changes"], "method": "Plane-wave PAW r²SCAN, at a cutoff of 510 eV, with no spin–orbit coupling, zero-point energy, tunnelling or entropy. The periodic cell has 188 sites and one defect, 7.7 Å from its images. Its size is fixed, as are the atoms at its second interface, 13.5 Å away through the Mo and 11.1 Å on the other side. The perfect crystal's cell has 128 sites, and meshes that are about as dense. A learned potential proposed the defect's forms and the hops between them, some of several atoms at once, from 4.5 Å into the Mo, where heights are negative, to 1.0 Å beyond the interface. The guest wasn't tried on the sites of the TaN or inside that, where it may lie lower. An optimiser of ours then relaxed on r²SCAN's forces the forms that might be lowest, and the forms and saddles of the lowest routes, aiming at 0.03 eV/Å, on 3 k-points and with a Gaussian smearing of 0.25 eV. Those runs had no spin. It passed by those of the host's hops that the potential, corrected by the case's DFT results, put about 0.3 eV or more under their route's top. Hops in which atoms pass from site to site in a ring round the cell were left out. Each relaxed hop was traced from end to end, in steps that move no atom by more than about 1 Å, so a short one may have no points but its ends and its top. No frequencies were calculated. Each energy is a single point on 23 k-points, with a search for lower electronic states, extrapolated from a smearing of 0.15 eV. There the program solves a few k-points and interpolates to the rest, and the search's trials take a coarser mesh. The other methods are such single points on r²SCAN's deciding structures, on 23 k-points, scaled to their own volume of Mo: PBEsol (480 eV, lengths × 0.9932) and RPBE (480 eV, lengths × 1.008). Lengths, charges and moments are r²SCAN's. A route is a chain of hops that carries Sn on without end, at least partly along the named direction, and its migration barrier is its highest point over that defect's lowest form. A guest and its vacancy or extra atom travel together, within about half the cell's width, so routes on which they part are left out. Each activation energy counts from the lowest state in its own cell, so where the interface binds the mover it can have a higher one than the crystal and still carry more. An activation energy adds the cost of forming that defect from the lowest state of Sn in the same cell, with the host's atoms taken from or given to the perfect crystal.", "known_errors": "In random cases without a gap, a second search, twice as hard and on another potential, changed the easiest direction's value by 0.03 eV on average (2% of the mean value), and by over 0.1 eV in 4 of 32, and the other direction's by 0.02 eV on average (1% of the mean value), and by over 0.1 eV in 3 of 32. In tests, mostly of metals' grain boundaries, a new search in a cell of about twice the area changed the easiest direction's value by 0.15 eV on average (8% of the mean value), and by over 0.1 eV in 7 of 12, and the other direction's by 0.13 eV on average (6% of the mean value), and by over 0.1 eV in 3 of 11. One ordered boundary or interface at 0 K isn't a real one, which is more disordered and has many routes.", "lab_check": "This sort missed its lab check, of activation energies along wires' interfaces. Differences between liners or caps were off by 0.39 eV, or 128% of their measured size. Real liners and caps are often amorphous, and ours are crystals.", "clean_interface": {"method": "r²SCAN", "surface_cells_of_wire_and_partner": [15, 14], "angle_between_their_shortest_lattice_vectors_deg": 0.4, "wire_strain_percent": 0, "partner_principal_strains_percent": [1.4, -0.7], "wire_thickness_A": 13.5, "partner_thickness_A": 11.0, "wire_atoms_in_a_full_layer": 15, "wire_atoms_added_at_the_interface": 0, "wires_outer_layers": [{"atoms": 15, "spacing_from_the_partners_first_layer_A": 2.37}], "pairs_across_the_interface": {"Mo-N": {"shortest_A": 3.87}, "Mo-Ta": {"shortest_A": 2.72, "within_3.89_A": {"pairs_per_nm2": 53.2, "mean_A": 3.09}}}, "work_of_separation_J_m2": 5.8, "work_of_parting_one_layer_within_the_wire_J_m2": 6.04, "found_by": "learned potentials' searches over translations and the number of the wire's atoms, with the lowest forms relaxed in r²SCAN. The orientation and termination were chosen, and the interface was kept sharp."}, "in_the_perfect_crystal": [{"defect": "Sn on a site", "searched": {"PET-MAD": {"starts": 5, "forms": 1}, "r²SCAN": {"forms": 1}}, "forms": [{"form": "A", "Sn": {"neighbours_A": {"Mo": [2.8, 2.8, 2.8, 2.8, 2.8, 2.8, 2.8, 2.8, 3.14, 3.14, 3.14, 3.14, 3.14, 3.14]}, "next_atom_beyond_those_A": 4.47, "Voronoi_volume_A3": 16.5, "from_the_nearest_Mo_site_A": 0.0, "Bader_charge_e": -0.22}, "over_the_lowest_form_eV": {"r²SCAN": 0.0}}], "lowest_form_over_the_lowest_state_of_Sn_here_eV": {"r²SCAN": 0.0, "PBEsol": 0.0, "RPBE": 0.0}}, {"defect": "Sn in place of Mo, with one Mo vacancy", "searched": {"PET-MAD": {"starts": 25, "forms": 6, "paths": 15}, "r²SCAN": {"forms": 2, "paths": 2}}, "forms": [{"form": "A", "Sn": {"neighbours_A": {"Mo": [2.75, 2.75, 2.75, 2.87, 2.87, 2.87, 3.0, 3.0, 3.0, 3.01, 3.29, 3.29, 3.3]}, "next_atom_beyond_those_A": 4.22, "Voronoi_volume_A3": 18.6, "from_the_nearest_Mo_site_A": 0.28, "Bader_charge_e": -0.2}, "emptiest_Mo_site_before_it_was_emptied": {"neighbours_A": {"Mo": [2.73, 2.73, 2.73, 2.73, 2.73, 2.73, 2.73, 2.73, 3.15, 3.15, 3.15, 3.15, 3.15, 3.15]}, "next_atom_beyond_those_A": 4.46, "Voronoi_volume_A3": 15.6}, "nearest_atom_to_that_site_now_A": 2.45, "Sn_to_that_A": 2.45, "over_the_lowest_form_eV": {"r²SCAN": 0.0}}, {"form": "B", "Sn": {"neighbours_A": {"Mo": [2.8, 2.8, 2.8, 2.8, 2.8, 2.8, 2.81, 2.81, 3.12, 3.12, 3.12, 3.13, 3.15, 3.15]}, "next_atom_beyond_those_A": 4.45, "Voronoi_volume_A3": 16.5, "from_the_nearest_Mo_site_A": 0.02, "Bader_charge_e": -0.22}, "emptiest_Mo_site_before_it_was_emptied": {"neighbours_A": {"Mo": [2.73, 2.73, 2.73, 2.73, 2.73, 2.73, 2.73, 2.73, 3.15, 3.15, 3.15, 3.15, 3.15, 3.15]}, "next_atom_beyond_those_A": 4.46, "Voronoi_volume_A3": 15.6}, "nearest_atom_to_that_site_now_A": 2.68, "Sn_to_that_A": 4.43, "over_the_lowest_form_eV": {"r²SCAN": 0.63}}], "lowest_form_over_the_lowest_state_of_Sn_here_eV": {"r²SCAN": 2.4, "PBEsol": 2.34, "RPBE": 2.14}, "main_hops": [{"hop": 1, "between_forms": ["A", "A"], "atoms_that_move_A": [["Sn", 2.18]], "Sn_at_the_top": {"neighbours_A": {"Mo": [2.72, 2.72, 2.72, 2.72, 2.72, 2.72]}, "next_atom_beyond_those_A": 3.41, "Voronoi_volume_A3": 20.2, "Bader_charge_e": -0.08}, "top_over_its_two_ends_eV": {"r²SCAN": [0.61, 0.61]}, "top_over_the_lowest_form_eV": {"r²SCAN": 0.61}}, {"hop": 2, "between_forms": ["A", "B"], "atoms_that_move_A": [["Mo", 2.67]], "Mo_at_the_top": {"neighbours_A": {"Mo": [2.63, 2.67, 2.67, 2.7, 2.7, 2.78, 3.18, 3.18], "Sn": [3.08]}, "next_atom_beyond_those_A": 3.58, "Voronoi_volume_A3": 19.2, "Bader_charge_e": 0.11}, "top_over_its_two_ends_eV": {"r²SCAN": [1.75, 1.12]}, "top_over_the_lowest_form_eV": {"r²SCAN": 1.75}}], "lowest_route_in_any_direction": {"hops_in_a_repeat": 7, "repeat_A": 2.74, "highest_hop": 2, "migration_barrier_eV": {"r²SCAN": 1.75, "PBEsol": 1.65, "RPBE": 1.58}}}, {"defect": "Sn as an interstitial, or on a site beside an interstitial Mo atom", "not_calculated": "The learned potential put this defect's forms, and any routes that it found, over 1 eV above another's."}], "at_the_interface": [{"defect": "Sn on a site", "searched": {"PET-MAD": {"starts": 46, "forms": 30}, "r²SCAN": {"forms": 5}}, "forms": [{"form": "A", "Sn": {"height_A": -1.2, "neighbours_A": {"Mo": [2.77, 2.77, 2.77, 2.77, 2.85, 2.85, 3.13, 3.14, 3.14, 3.25], "Ta": [2.79, 3.0, 3.09]}, "next_atom_beyond_those_A": 3.93, "Voronoi_volume_A3": 17.1, "from_the_nearest_Mo_site_A": 0.07, "Bader_charge_e": -0.34}, "over_the_lowest_form_eV": {"r²SCAN": 0.0}}, {"form": "B", "Sn": {"height_A": -1.2, "neighbours_A": {"Mo": [2.77, 2.77, 2.77, 2.78, 2.85, 2.85, 3.11, 3.13, 3.14, 3.24], "Ta": [2.79, 3.03, 3.06]}, "next_atom_beyond_those_A": 4.03, "Voronoi_volume_A3": 17.1, "from_the_nearest_Mo_site_A": 0.07, "Bader_charge_e": -0.35}, "over_the_lowest_form_eV": {"r²SCAN": 0.04}}, {"form": "C", "Sn": {"height_A": -1.19, "neighbours_A": {"Mo": [2.78, 2.78, 2.78, 2.78, 2.84, 2.86, 3.14, 3.15, 3.16, 3.24], "Ta": [2.8, 2.95, 3.16]}, "next_atom_beyond_those_A": 3.81, "Voronoi_volume_A3": 17.2, "from_the_nearest_Mo_site_A": 0.14, "Bader_charge_e": -0.34}, "over_the_lowest_form_eV": {"r²SCAN": 0.05}}], "lowest_form_over_the_lowest_state_of_Sn_here_eV": {"r²SCAN": 0.0, "PBEsol": 0.0, "RPBE": 0.0}}, {"defect": "Sn in place of Mo, with one Mo vacancy", "searched": {"PET-MAD": {"starts": 332, "forms": 324, "paths": 878}, "r²SCAN": {"forms": 46, "paths": 38, "further_tops_looked_at": 33}}, "forms": [{"form": "A", "Sn": {"height_A": -1.17, "neighbours_A": {"Mo": [2.74, 2.76, 2.88, 2.92, 2.95, 3.02, 3.09, 3.36, 3.53], "Ta": [2.78, 2.87, 3.37, 3.49]}, "next_atom_beyond_those_A": 3.92, "Voronoi_volume_A3": 19.6, "from_the_nearest_Mo_site_A": 0.43, "Bader_charge_e": -0.34}, "emptiest_Mo_site_before_it_was_emptied": {"height_A": -1.21, "neighbours_A": {"Mo": [2.66, 2.69, 2.71, 2.73, 2.75, 2.75, 3.12, 3.15, 3.15, 3.23], "Ta": [2.75, 2.99, 3.14]}, "next_atom_beyond_those_A": 4.01, "Voronoi_volume_A3": 16.2}, "nearest_atom_to_that_site_now_A": 2.27, "Sn_to_that_A": 2.27, "over_the_lowest_form_eV": {"r²SCAN": 0.0}}, {"form": "B", "Sn": {"height_A": -1.2, "neighbours_A": {"Mo": [2.75, 2.81, 2.82, 2.88, 2.96, 3.03, 3.07, 3.25, 3.33], "Ta": [2.84, 2.87, 3.24]}, "next_atom_beyond_those_A": 3.72, "Voronoi_volume_A3": 19.3, "from_the_nearest_Mo_site_A": 0.22, "Bader_charge_e": -0.37}, "emptiest_Mo_site_before_it_was_emptied": {"height_A": -1.18, "neighbours_A": {"Mo": [2.67, 2.71, 2.74, 2.74, 2.75, 2.77, 3.11, 3.12, 3.18, 3.19], "Ta": [2.73, 2.89, 3.21]}, "next_atom_beyond_those_A": 3.79, "Voronoi_volume_A3": 16.2}, "nearest_atom_to_that_site_now_A": 2.52, "Sn_to_that_A": 2.52, "over_the_lowest_form_eV": {"r²SCAN": 0.32}}, {"form": "C", "Sn": {"height_A": -1.2, "neighbours_A": {"Ta": [2.75, 2.94, 3.37], "Mo": [2.76, 2.81, 2.82, 2.88, 2.94, 2.98, 3.0, 3.11, 3.28]}, "next_atom_beyond_those_A": 3.64, "Voronoi_volume_A3": 19.0, "from_the_nearest_Mo_site_A": 0.22, "Bader_charge_e": -0.36}, "emptiest_Mo_site_before_it_was_emptied": {"height_A": -1.21, "neighbours_A": {"Mo": [2.69, 2.71, 2.73, 2.74, 2.75, 2.75, 3.13, 3.16, 3.19, 3.23], "Ta": [2.77, 2.93, 3.28]}, "next_atom_beyond_those_A": 3.66, "Voronoi_volume_A3": 16.5}, "nearest_atom_to_that_site_now_A": 2.41, "Sn_to_that_A": 2.55, "over_the_lowest_form_eV": {"r²SCAN": 0.39}}, {"form": "D", "Sn": {"height_A": -1.17, "neighbours_A": {"Mo": [2.74, 2.79, 2.85, 2.86, 2.93, 3.03, 3.06, 3.14, 3.29], "Ta": [2.81, 2.88, 3.18]}, "next_atom_beyond_those_A": 3.68, "Voronoi_volume_A3": 19.0, "from_the_nearest_Mo_site_A": 0.25, "Bader_charge_e": -0.37}, "emptiest_Mo_site_before_it_was_emptied": {"height_A": -1.14, "neighbours_A": {"Mo": [2.73, 2.74, 2.74, 2.75, 2.78, 2.78, 3.08, 3.09, 3.17, 3.17], "Ta": [2.75, 2.78, 3.37, 3.4]}, "next_atom_beyond_those_A": 3.89, "Voronoi_volume_A3": 16.2}, "nearest_atom_to_that_site_now_A": 2.53, "Sn_to_that_A": 2.53, "over_the_lowest_form_eV": {"r²SCAN": 0.76}}, {"form": "E", "Sn": {"height_A": -1.17, "neighbours_A": {"Mo": [2.74, 2.78, 2.84, 2.88, 2.93, 3.04, 3.06, 3.12, 3.27], "Ta": [2.8, 2.87, 3.26, 3.59]}, "next_atom_beyond_those_A": 3.99, "Voronoi_volume_A3": 19.0, "from_the_nearest_Mo_site_A": 0.2, "Bader_charge_e": -0.34}, "emptiest_Mo_site_before_it_was_emptied": {"height_A": -1.14, "neighbours_A": {"Mo": [2.71, 2.72, 2.75, 2.75, 2.77, 2.78, 3.08, 3.09, 3.16, 3.18], "Ta": [2.77, 2.77, 3.33, 3.45]}, "next_atom_beyond_those_A": 3.88, "Voronoi_volume_A3": 16.2}, "nearest_atom_to_that_site_now_A": 2.58, "Sn_to_that_A": 2.58, "over_the_lowest_form_eV": {"r²SCAN": 0.77}}, {"form": "F", "Sn": {"height_A": -1.21, "neighbours_A": {"Mo": [2.77, 2.79, 2.8, 2.81, 2.83, 2.84, 3.13, 3.19, 3.21], "Ta": [2.81, 2.93, 3.24]}, "next_atom_beyond_those_A": 3.71, "Voronoi_volume_A3": 17.7, "from_the_nearest_Mo_site_A": 0.06, "Bader_charge_e": -0.42}, "emptiest_Mo_site_before_it_was_emptied": {"height_A": -3.41, "neighbours_A": {"Mo": [2.67, 2.72, 2.73, 2.73, 2.73, 2.74, 2.74, 2.77, 3.13, 3.14, 3.15, 3.15, 3.15, 3.17]}, "next_atom_beyond_those_A": 4.37, "Voronoi_volume_A3": 15.6}, "nearest_atom_to_that_site_now_A": 2.66, "Sn_to_that_A": 3.12, "over_the_lowest_form_eV": {"r²SCAN": 1.04}}, {"form": "G", "Sn": {"height_A": -1.2, "neighbours_A": {"Mo": [2.81, 2.81, 2.81, 2.83, 2.87, 2.88, 3.02, 3.02, 3.12, 3.13], "Ta": [2.85, 2.86, 3.35, 3.55]}, "next_atom_beyond_those_A": 3.94, "Voronoi_volume_A3": 17.2, "from_the_nearest_Mo_site_A": 0.08, "Bader_charge_e": -0.36}, "emptiest_Mo_site_before_it_was_emptied": {"height_A": -3.38, "neighbours_A": {"Mo": [2.7, 2.72, 2.72, 2.73, 2.74, 2.74, 2.74, 2.75, 3.13, 3.13, 3.17, 3.17, 3.18, 3.19]}, "next_atom_beyond_those_A": 4.37, "Voronoi_volume_A3": 15.7}, "nearest_atom_to_that_site_now_A": 2.64, "Sn_to_that_A": 4.43, "over_the_lowest_form_eV": {"r²SCAN": 1.48}}], "lowest_form_over_the_lowest_state_of_Sn_here_eV": {"r²SCAN": 2.2, "PBEsol": 2.16, "RPBE": 1.96}, "main_hops": [{"hop": 1, "between_forms": ["B", "C"], "atoms_that_move_A": [["Sn", 2.34]], "Sn_at_the_top": {"height_A": -1.16, "neighbours_A": {"Ta": [2.67, 3.04], "Mo": [2.67, 2.68, 2.73, 2.83, 3.22, 3.29]}, "next_atom_beyond_those_A": 3.38, "Voronoi_volume_A3": 20.6, "Bader_charge_e": -0.24}, "top_over_its_two_ends_eV": {"r²SCAN": [0.77, 0.7]}, "top_over_the_lowest_form_eV": {"r²SCAN": 1.09}}, {"hop": 2, "between_forms": ["D", "E"], "atoms_that_move_A": [["Sn", 2.33]], "Sn_at_the_top": {"height_A": -1.13, "neighbours_A": {"Mo": [2.65, 2.67, 2.75, 2.76], "Ta": [2.78, 2.81]}, "next_atom_beyond_those_A": 3.38, "Voronoi_volume_A3": 20.5, "Bader_charge_e": -0.25}, "top_over_its_two_ends_eV": {"r²SCAN": [0.66, 0.65]}, "top_over_the_lowest_form_eV": {"r²SCAN": 1.42}}, {"hop": 3, "between_forms": ["one that isn't listed", "one that isn't listed"], "atoms_that_move_A": [["Mo", 2.7]], "Mo_at_the_top": {"height_A": -2.03, "neighbours_A": {"Mo": [2.54, 2.64, 2.67, 2.83, 2.84, 2.99], "Sn": [2.73]}, "next_atom_beyond_those_A": 3.25, "Voronoi_volume_A3": 19.5, "Bader_charge_e": 0.07}, "top_over_the_lowest_form_eV": {"r²SCAN": 1.97}}, {"hop": 4, "between_forms": ["B", "F"], "atoms_that_move_A": [["Mo", 2.75]], "Mo_at_the_top": {"height_A": -2.1, "neighbours_A": {"Mo": [2.57, 2.64, 2.64, 2.77, 2.8], "Sn": [2.7]}, "next_atom_beyond_those_A": 3.14, "Voronoi_volume_A3": 19.5, "Bader_charge_e": 0.07}, "top_over_its_two_ends_eV": {"r²SCAN": [1.69, 0.97]}, "top_over_the_lowest_form_eV": {"r²SCAN": 2.01}}, {"hop": 5, "between_forms": ["one that isn't listed", "one that isn't listed"], "atoms_that_move_A": [["Mo", 2.72]], "Mo_at_the_top": {"height_A": -3.45, "neighbours_A": {"Mo": [2.62, 2.63, 2.64, 2.69, 2.77], "Sn": [2.74]}, "next_atom_beyond_those_A": 3.27, "Voronoi_volume_A3": 19.5, "Bader_charge_e": 0.11}, "top_over_the_lowest_form_eV": {"r²SCAN": 2.02}}, {"hop": 6, "between_forms": ["A", "one that isn't listed"], "atoms_that_move_A": [["Mo", 2.74]], "Mo_at_the_top": {"height_A": -1.17, "neighbours_A": {"Ta": [2.56], "Mo": [2.56, 2.63, 2.79], "Sn": [2.7]}, "next_atom_beyond_those_A": 3.19, "Voronoi_volume_A3": 19.7, "Bader_charge_e": -0.02}, "top_over_the_lowest_form_eV": {"r²SCAN": 2.04}}, {"hop": 7, "between_forms": ["one that isn't listed", "one that isn't listed"], "atoms_that_move_A": [["Mo", 2.73]], "Mo_at_the_top": {"height_A": -2.44, "neighbours_A": {"Mo": [2.59, 2.62, 2.63, 2.72, 2.72], "Sn": [2.73]}, "next_atom_beyond_those_A": 3.28, "Voronoi_volume_A3": 19.4, "Bader_charge_e": 0.12}, "top_over_the_lowest_form_eV": {"r²SCAN": 2.31}}, {"hop": 8, "between_forms": ["E", "one that isn't listed"], "atoms_that_move_A": [["Mo", 2.77]], "Mo_at_the_top": {"height_A": -1.17, "neighbours_A": {"Mo": [2.55, 2.7, 2.7], "Sn": [2.69], "Ta": [2.7, 2.91]}, "next_atom_beyond_those_A": 3.32, "Voronoi_volume_A3": 19.8, "Bader_charge_e": -0.03}, "top_over_the_lowest_form_eV": {"r²SCAN": 2.31}}, {"hop": 9, "between_forms": ["G", "D"], "atoms_that_move_A": [["Mo", 2.65]], "Mo_at_the_top": {"height_A": -2.38, "neighbours_A": {"Mo": [2.58, 2.66, 2.67, 2.72, 2.73, 2.76]}, "next_atom_beyond_those_A": 3.29, "Voronoi_volume_A3": 19.4, "Bader_charge_e": 0.13}, "top_over_its_two_ends_eV": {"r²SCAN": [0.85, 1.56]}, "top_over_the_lowest_form_eV": {"r²SCAN": 2.33}}, {"hop": 10, "between_forms": ["one that isn't listed", "one that isn't listed"], "atoms_that_move_A": [["Mo", 2.74]], "Mo_at_the_top": {"height_A": -2.38, "neighbours_A": {"Mo": [2.58, 2.62, 2.65, 2.7, 2.74], "Sn": [2.71]}, "next_atom_beyond_those_A": 3.28, "Voronoi_volume_A3": 19.4, "Bader_charge_e": 0.12}, "top_over_the_lowest_form_eV": {"r²SCAN": 2.33}}], "lowest_route_along_[-111]": {"hops_in_a_repeat": 32, "repeat_A": {"[-111]": 13.64, "[1-12]": 7.72}, "highest_hop": 10, "migration_barrier_eV": {"r²SCAN": 2.33, "PBEsol": 2.22, "RPBE": 2.1}}, "lowest_route_along_[1-12]": {"hops_in_a_repeat": 16, "repeat_A": {"[-111]": 0.0, "[1-12]": 7.72}, "highest_hop": 6, "migration_barrier_eV": {"r²SCAN": 2.04, "PBEsol": 1.98, "RPBE": 1.92}}}, {"defect": "Sn as an interstitial, or on a site beside an interstitial Mo atom", "not_calculated": "The learned potential put this defect's forms, and any routes that it found, over 1 eV above another's."}], "result": {"in the perfect crystal": {"carried_in_r²SCAN_by": "Sn in place of Mo, with one Mo vacancy", "activation_energy_eV": {"r²SCAN": 4.16, "PBEsol": 3.99, "RPBE": 3.72}}, "along [-111]": {"carried_in_r²SCAN_by": "Sn in place of Mo, with one Mo vacancy", "activation_energy_eV": {"r²SCAN": 4.54, "PBEsol": 4.38, "RPBE": 4.06}}, "along [1-12]": {"carried_in_r²SCAN_by": "Sn in place of Mo, with one Mo vacancy", "activation_energy_eV": {"r²SCAN": 4.24, "PBEsol": 4.14, "RPBE": 3.88}}, "segregation_energy_eV_negative_if_bound": {"r²SCAN": -0.46, "PBEsol": -0.43, "RPBE": -0.4}, "easiest_top_over_the_lowest_state_in_the_perfect_crystal_eV": {"r²SCAN": 3.79, "PBEsol": 3.71, "RPBE": 3.47}, "easiest_direction_less_the_perfect_crystal_eV": {"r²SCAN": 0.09, "PBEsol": 0.15, "RPBE": 0.16}, "agreement": "The methods agree on the sign. In r²SCAN, PBEsol and RPBE the activation energy is higher along the interface. They span 0.07 eV, or 44% of the largest.", "with_the_segregation_energy_counted": {"about": "That difference plus the segregation energy is the change in the activation energy of the flux of Sn, while it's dilute and in equilibrium with the perfect crystal. A strongly bound one soon fills its sites, and then gains less.", "easiest_direction_less_the_perfect_crystal_eV": {"r²SCAN": -0.37, "PBEsol": -0.28, "RPBE": -0.24}, "agreement": "The methods agree on the sign. In r²SCAN, PBEsol and RPBE that flux has a lower activation energy along the interface. They span 0.13 eV, or 35% of the largest."}, "log10_rates": {"about": "The common logarithm of (kT/h) exp(−E/kT), per second, with that activation energy as E. The prefactor is assumed, and entropies and correlation are left out, so it may be off by a few powers of ten.", "at_100_C": {"easiest direction": {"r²SCAN": -44.4, "PBEsol": -43.0, "RPBE": -39.5, "spread": 4.9}, "perfect crystal": {"r²SCAN": -43.3, "PBEsol": -41.0, "RPBE": -37.4, "spread": 5.9}}, "at_400_C": {"easiest direction": {"r²SCAN": -18.6, "PBEsol": -17.8, "RPBE": -15.9, "spread": 2.7}, "perfect crystal": {"r²SCAN": -18.0, "PBEsol": -16.7, "RPBE": -14.7, "spread": 3.3}}}}, "structures": {"of": "Sn in place of Mo, with one Mo vacancy, at the interface, relaxed in r²SCAN", "cell_A": [[0.0, 7.7175, 0.0], [-13.6428, 0.0, 0.0], [-0.8689, -1.413, 24.5561]], "interface_at_z_A": 12.28, "symbols": "N N N N N N N N N N N N N N Ta Ta Ta Ta Ta Ta Ta Ta Ta Ta Ta Ta Ta Ta Mo Mo Mo Mo Mo Mo Mo Mo Mo Mo Mo Mo Mo Mo Mo Ta Ta Ta Ta Ta Ta Ta Ta Ta Ta Ta Ta Ta Ta N N N N N N N N N N N N N N Ta Ta Ta Ta Ta Ta Ta Ta Ta Ta Ta Ta Ta Ta N N N N N N N N N N N N N N Ta Ta Ta Ta Ta Ta Ta Ta Ta Ta Ta Ta Ta Ta Mo Mo Mo Mo Mo Mo Mo Mo Mo Mo Mo Mo Mo Mo Mo Mo Mo Mo Mo Mo Mo Mo Mo Mo Mo Mo Mo Mo Mo Mo Mo Mo Mo Mo Mo Mo Mo Mo Mo Mo Mo Mo Mo Mo Mo Mo Mo Mo Mo Mo Mo Mo Mo Mo Mo Mo Mo Mo Mo Mo Mo Mo Mo Mo Mo Mo Mo Mo Mo Mo Mo Mo Mo Sn", "lowest_form_A": [[12.66, -4.96, 20.65], [9.75, -4.38, 20.65], [6.84, -3.89, 20.66], [3.92, -3.42, 20.68], [0.98, -2.83, 20.67], [11.69, -2.18, 20.65], [8.79, -1.64, 20.65], [5.87, -8.88, 20.66], [2.94, -8.38, 20.68], [0.0, -7.75, 20.65], [10.72, -7.13, 20.65], [7.82, -6.62, 20.65], [4.9, -6.15, 20.67], [1.96, -5.61, 20.68], [12.35, -6.58, 22.11], [9.42, -5.96, 22.14], [6.52, -5.57, 22.13], [3.61, -5.16, 22.14], [0.66, -4.51, 22.12], [11.37, -3.78, 22.12], [8.45, -3.24, 22.14], [5.56, -2.87, 22.14], [2.63, -2.4, 22.14], [-0.32, -1.69, 22.12], [10.4, -8.71, 22.13], [7.48, -8.26, 22.13], [4.59, -7.88, 22.14], [1.64, -7.33, 22.13], [1.03, -1.68, 24.53], [0.11, -6.86, 24.51], [-0.8, -4.3, 24.51], [3.75, -1.59, 24.49], [2.85, -6.74, 24.52], [1.95, -4.21, 24.54], [6.5, -1.71, 24.45], [5.58, -6.8, 24.46], [4.66, -4.19, 24.46], [9.23, -1.82, 24.5], [8.32, -6.94, 24.47], [7.41, -4.33, 24.46], [11.92, -1.76, 24.55], [11.88, -5.52, 0.0], [10.12, -4.39, 24.54], [12.35, -6.61, 13.47], [9.42, -5.94, 13.45], [6.51, -5.53, 13.46], [3.6, -5.12, 13.45], [0.69, -4.53, 13.41], [11.36, -3.8, 13.47], [8.44, -3.21, 13.45], [5.54, -2.84, 13.45], [2.64, -2.36, 13.48], [-0.34, -1.71, 13.49], [10.39, -1.0, 13.46], [7.47, -8.22, 13.46], [4.58, -7.84, 13.45], [1.64, -7.31, 13.46], [12.68, -4.96, 14.92], [9.75, -4.37, 14.94], [6.84, -3.87, 14.94], [3.93, -3.39, 14.93], [0.98, -2.83, 14.92], [11.7, -2.18, 14.94], [8.78, -1.62, 14.94], [5.87, -1.15, 14.93], [2.95, -8.37, 14.92], [-0.0, -7.75, 14.93], [10.72, -7.13, 14.94], [7.81, -6.6, 14.94], [4.89, -6.13, 14.93], [1.96, -5.62, 14.91], [12.35, -6.63, 16.35], [9.43, -6.06, 16.35], [6.51, -5.54, 16.35], [3.58, -5.03, 16.35], [0.66, -4.46, 16.34], [11.38, -3.86, 16.35], [8.46, -3.31, 16.35], [5.53, -2.8, 16.35], [2.61, -2.28, 16.35], [-0.31, -1.69, 16.35], [10.4, -1.1, 16.35], [7.48, -8.28, 16.35], [4.56, -7.78, 16.35], [1.63, -7.23, 16.35], [12.68, -4.98, 17.79], [9.76, -4.41, 17.79], [6.84, -3.89, 17.8], [3.91, -3.37, 17.8], [0.98, -2.81, 17.79], [11.7, -2.21, 17.79], [8.78, -1.66, 17.8], [5.86, -1.15, 17.8], [2.94, -8.33, 17.8], [0.01, -7.75, 17.79], [10.73, -7.16, 17.79], [7.81, -6.63, 17.8], [4.88, -6.12, 17.8], [1.96, -5.57, 17.79], [12.35, -6.63, 19.23], [9.43, -6.06, 19.24], [6.51, -5.55, 19.24], [3.58, -5.04, 19.24], [0.66, -4.46, 19.24], [11.38, -3.86, 19.23], [8.46, -3.31, 19.24], [5.53, -2.81, 19.24], [2.61, -2.28, 19.24], [-0.32, -1.69, 19.24], [10.4, -8.82, 19.24], [7.48, -8.29, 19.24], [4.56, -7.78, 19.24], [1.64, -7.23, 19.24], [0.99, -1.59, 2.22], [0.08, -6.74, 2.22], [12.82, -4.18, 2.2], [3.72, -1.56, 2.17], [2.8, -6.71, 2.19], [1.89, -4.14, 2.2], [6.44, -1.58, 2.14], [5.54, -6.72, 2.15], [4.63, -4.14, 2.16], [9.16, -1.6, 2.15], [8.25, -6.74, 2.14], [7.35, -4.16, 2.14], [11.9, -1.62, 2.19], [10.98, -6.76, 2.18], [10.07, -4.18, 2.17], [0.07, -2.89, 4.41], [12.8, -0.31, 4.41], [11.89, -5.47, 4.4], [2.82, -2.88, 4.42], [1.91, -0.31, 4.42], [0.99, -5.46, 4.42], [5.53, -2.87, 4.4], [4.62, -0.3, 4.4], [3.72, -5.44, 4.4], [8.24, -2.88, 4.39], [7.34, -0.3, 4.39], [6.44, -5.45, 4.39], [10.98, -2.9, 4.4], [10.06, -0.32, 4.39], [9.15, -5.46, 4.39], [12.8, -4.18, 6.61], [11.88, -1.6, 6.62], [10.98, -6.76, 6.63], [1.91, -4.18, 6.64], [0.99, -1.6, 6.62], [0.09, -6.74, 6.64], [4.62, -4.17, 6.66], [3.71, -1.61, 6.67], [2.81, -6.74, 6.65], [7.34, -4.18, 6.64], [6.43, -1.6, 6.65], [5.51, -6.74, 6.66], [10.06, -4.18, 6.62], [9.15, -1.61, 6.63], [8.25, -6.76, 6.64], [11.9, -5.5, 8.81], [10.98, -2.93, 8.82], [10.07, -8.08, 8.84], [0.97, -5.45, 8.87], [0.04, -2.93, 8.76], [12.82, -8.07, 8.84], [3.69, -5.41, 8.92], [2.8, -2.85, 8.89], [1.92, -7.99, 8.85], [6.44, -5.46, 8.9], [5.53, -2.88, 8.9], [4.64, -7.99, 8.9], [9.16, -5.5, 8.86], [8.25, -2.91, 8.87], [7.34, -8.05, 8.88], [10.97, -6.84, 11.02], [10.09, -4.29, 11.03], [9.18, -1.73, 11.07], [0.08, -6.74, 11.06], [12.79, -4.25, 11.09], [11.87, -1.63, 11.06], [2.79, -6.56, 11.09], [5.54, -6.71, 11.13], [4.6, -4.11, 11.13], [3.79, -1.48, 11.11], [8.27, -6.86, 11.1], [7.36, -4.24, 11.12], [6.46, -1.62, 11.13], [1.09, -1.93, 11.11]], "top_of_the_easiest_route_A": [[12.66, -4.96, 20.65], [9.75, -4.38, 20.65], [6.84, -3.89, 20.66], [3.92, -3.42, 20.68], [0.98, -2.83, 20.67], [11.69, -2.18, 20.65], [8.79, -1.64, 20.65], [5.87, -8.88, 20.66], [2.94, -8.38, 20.68], [0.0, -7.75, 20.65], [10.72, -7.13, 20.65], [7.82, -6.62, 20.65], [4.9, -6.15, 20.67], [1.96, -5.61, 20.68], [12.35, -6.58, 22.11], [9.42, -5.96, 22.14], [6.52, -5.57, 22.13], [3.61, -5.16, 22.14], [0.66, -4.51, 22.12], [11.37, -3.78, 22.12], [8.45, -3.24, 22.14], [5.56, -2.87, 22.14], [2.63, -2.4, 22.14], [-0.32, -1.69, 22.12], [10.4, -8.71, 22.13], [7.48, -8.26, 22.13], [4.59, -7.88, 22.14], [1.64, -7.33, 22.13], [1.03, -1.68, 24.53], [0.11, -6.86, 24.51], [-0.8, -4.3, 24.51], [3.75, -1.59, 24.49], [2.85, -6.74, 24.52], [1.95, -4.21, 24.54], [6.5, -1.71, 24.45], [5.58, -6.8, 24.46], [4.66, -4.19, 24.46], [9.23, -1.82, 24.5], [8.32, -6.94, 24.47], [7.41, -4.33, 24.46], [11.92, -1.76, 24.55], [11.88, -5.52, 0.0], [10.12, -4.39, 24.54], [12.37, -6.73, 13.5], [9.44, -5.99, 13.45], [6.51, -5.52, 13.45], [3.6, -5.13, 13.45], [0.71, -4.6, 13.54], [11.44, -3.91, 13.4], [8.46, -3.24, 13.44], [5.53, -2.83, 13.44], [2.61, -2.4, 13.44], [-0.33, -1.8, 13.5], [10.41, -1.07, 13.46], [7.48, -8.22, 13.44], [4.57, -7.85, 13.44], [1.66, -7.33, 13.5], [12.69, -5.04, 14.95], [9.78, -4.4, 14.92], [6.85, -3.88, 14.92], [3.92, -3.4, 14.92], [0.99, -2.88, 14.95], [11.71, -2.24, 14.92], [8.79, -1.65, 14.93], [5.87, -1.15, 14.92], [2.95, -8.39, 14.93], [0.02, -7.81, 14.96], [10.72, -7.18, 14.94], [7.82, -6.62, 14.93], [4.9, -6.14, 14.92], [1.99, -5.65, 14.96], [12.36, -6.67, 16.36], [9.43, -6.08, 16.34], [6.52, -5.55, 16.35], [3.6, -5.04, 16.36], [0.67, -4.49, 16.37], [11.38, -3.9, 16.34], [8.46, -3.33, 16.34], [5.54, -2.81, 16.34], [2.62, -2.3, 16.35], [-0.31, -1.72, 16.36], [10.41, -1.13, 16.35], [7.49, -8.3, 16.34], [4.57, -7.79, 16.35], [1.64, -7.26, 16.37], [12.68, -5.0, 17.8], [9.76, -4.42, 17.79], [6.84, -3.9, 17.79], [3.92, -3.38, 17.8], [0.99, -2.82, 17.8], [11.7, -2.24, 17.79], [8.78, -1.67, 17.79], [5.87, -1.16, 17.79], [2.94, -8.35, 17.8], [0.02, -7.78, 17.8], [10.73, -7.19, 17.79], [7.81, -6.64, 17.79], [4.89, -6.13, 17.8], [1.97, -5.59, 17.81], [12.35, -6.64, 19.24], [9.43, -6.07, 19.23], [6.51, -5.56, 19.24], [3.59, -5.04, 19.25], [0.66, -4.47, 19.25], [11.38, -3.87, 19.23], [8.46, -3.32, 19.23], [5.54, -2.82, 19.24], [2.61, -2.29, 19.25], [-0.32, -1.7, 19.24], [10.4, -8.83, 19.23], [7.48, -8.3, 19.24], [4.56, -7.79, 19.24], [1.64, -7.24, 19.25], [0.98, -1.56, 2.21], [0.08, -6.72, 2.21], [12.81, -4.15, 2.2], [3.72, -1.54, 2.17], [2.81, -6.68, 2.18], [1.89, -4.12, 2.2], [6.44, -1.56, 2.14], [5.54, -6.69, 2.15], [4.63, -4.12, 2.16], [9.16, -1.58, 2.15], [8.25, -6.72, 2.14], [7.35, -4.14, 2.14], [11.9, -1.59, 2.19], [10.98, -6.74, 2.18], [10.07, -4.16, 2.17], [0.07, -2.83, 4.41], [12.79, -0.26, 4.4], [11.88, -5.41, 4.4], [2.82, -2.82, 4.41], [1.91, -0.25, 4.41], [0.99, -5.4, 4.41], [5.53, -2.82, 4.4], [4.63, -0.25, 4.4], [3.73, -5.39, 4.4], [8.24, -2.84, 4.38], [7.34, -0.26, 4.39], [6.44, -5.4, 4.39], [10.97, -2.84, 4.4], [10.06, -0.27, 4.39], [9.15, -5.42, 4.39], [12.8, -4.1, 6.61], [11.88, -1.52, 6.61], [10.98, -6.68, 6.63], [1.9, -4.09, 6.62], [0.98, -1.51, 6.6], [0.06, -6.66, 6.61], [4.61, -4.1, 6.66], [3.72, -1.53, 6.65], [2.82, -6.66, 6.62], [7.34, -4.12, 6.64], [6.43, -1.54, 6.65], [5.52, -6.68, 6.66], [10.06, -4.11, 6.62], [9.16, -1.54, 6.63], [8.25, -6.69, 6.64], [11.89, -5.37, 8.84], [11.0, -2.85, 8.82], [10.07, -8.01, 8.84], [0.97, -5.33, 8.79], [0.07, -2.75, 8.79], [12.8, -7.93, 8.84], [3.7, -5.32, 8.91], [2.77, -2.76, 8.88], [1.92, -7.84, 8.78], [6.43, -5.4, 8.9], [5.52, -2.81, 8.9], [4.63, -7.93, 8.9], [9.16, -5.43, 8.86], [8.24, -2.85, 8.86], [7.33, -7.99, 8.88], [10.95, -6.75, 11.06], [10.09, -4.21, 11.0], [9.17, -1.67, 11.03], [-0.04, -6.24, 11.11], [14.37, -3.8, 11.11], [11.86, -1.69, 11.05], [2.75, -6.46, 11.11], [5.51, -6.67, 11.13], [4.54, -4.05, 11.12], [3.72, -1.46, 11.1], [8.26, -6.81, 11.08], [7.37, -4.21, 11.11], [6.44, -1.59, 11.12], [0.98, -1.11, 11.11]]}, "run_times": ["search for forms and paths on the learned potential PET-MAD, 17 runs (127 to 188 atoms): 2 to 3,852 s each on 8 vCPUs (AMD EPYC, AMD EPYC 9755, Intel Xeon).", "search for forms and paths on the learned potential PET-MAD, 2 runs (187 to 189 atoms): 3,047 to 19,253 s each on 16 vCPUs (Intel Xeon 6975P-C, Intel Xeon Platinum 8488C).", "force constants on the learned potential PET-MAD, from which DFT's optimiser starts, 26 runs (187 to 188 atoms): 70 to 442 s each on 8 vCPUs (AMD EPYC 9755).", "r²SCAN relaxations of forms, paths and saddles in the DFT code, 30 runs (187 to 188 atoms): 19 to 171 s each on one H100.", "r²SCAN single point, with a search for lower electronic states, in the DFT code, 25 runs (127 to 188 atoms): 34 to 72 s each on one H100.", "PBEsol stresses of the perfect crystal, for its lattice, in the DFT code (1 atoms): 5 s on 16 vCPUs (AMD EPYC).", "PBEsol single point, with a search for lower electronic states, in the DFT code, 10 runs (127 to 188 atoms): 28 to 37 s each on one H100.", "RPBE stresses of the perfect crystal, for its lattice, in the DFT code (1 atoms): 4 s on 16 vCPUs (AMD EPYC).", "RPBE single point, with a search for lower electronic states, in the DFT code, 10 runs (127 to 188 atoms): 19 to 36 s each on one H100.", "r²SCAN single point, with a search for lower electronic states, in the DFT code (188 atoms): 62 s on one H200.", "PBEsol single point, with a search for lower electronic states, in the DFT code (188 atoms): 27 s on one H200.", "RPBE single point, with a search for lower electronic states, in the DFT code (188 atoms): 40 s on one H200.", "r²SCAN relaxations of forms, paths and saddles in the DFT code, 5 runs (127 to 128 atoms): 399 to 1,361 s each on 8 vCPUs (AMD EPYC 9755).", "r²SCAN single point, with a search for lower electronic states, in the DFT code (128 atoms): 387 s on 16 vCPUs (AMD EPYC).", "PBEsol single point, with a search for lower electronic states, in the DFT code (128 atoms): 217 s on 16 vCPUs (AMD EPYC).", "RPBE single point, with a search for lower electronic states, in the DFT code (128 atoms): 160 s on 16 vCPUs (AMD EPYC)."]}